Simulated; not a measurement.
{"formula": "ZnP2", "space_group": "Pna2_1", "property": "Seebeck coefficient against doping and temperature", "of": {"carriers": "holes"}, "method": {"name": "Boltzmann equation at a constant relaxation time, on HSE06's bands with spin–orbit coupling, as our own script fitted them to its levels and r²SCAN's", "program": "The DFT code and BoltzTraP2 26.3.1", "known_error": "In our only tests with gaps over 1 eV in r²SCAN, on three oxides and TiCoSb, whose gaps reach 2.2 eV, it fell short of all 14 measured coefficients, typically by a third. Our checks add no k-points between the lines that a note describes, so a value can occasionally be off by several times what they show, above all where many bands cross near an edge, as in a supercell."}, "notes": ["Each mass is that of one parabolic band with as many holes and the same conductivity or Seebeck coefficient.", "The values without an axis are for grains of all orientations side by side.", "While one sign of carrier conducts, the coefficient depends on how the relaxation time changes with energy, and not on its length. The second set of values has scattering in proportion to the density of states, which in doped crystals missed measurements by more, nearly always falling short, and sometimes had the wrong sign.", "Doping only moves the Fermi level in the static crystal's bands, which is crude at 10²¹ per cm³. Phonon drag and polarons are left out, and whether the crystal can be so doped or so heated isn't calculated.", "The remaining notes are on the crystal's structure and ground state.", "The gap in r²SCAN is typically 20 to 30% too narrow, by our tests."], "structure": {"cell": {"a": 9.228, "b": 5.108, "c": 5.005}, "sites": [["Zn", "4a", 0.1481, 0.0969, 0], ["P", "4a", 0.0034, 0.7414, 0.156], ["P", "4a", 0.132, 0.4306, 0.3354]], "relaxed_in": "r²SCAN", "starting_structure": "a calculated one from the Alexandria database"}, "values": {"net_doping_per_cm3": [1e+18, 1e+19, 1e+20, 1e+21], "seebeck_coefficient_microvolt_per_K": {"300 K": [559, 363, 192, 88], "600 K": [702, 504, 313, 154], "900 K": [772, 574, 378, 196]}, "seebeck_coefficient_with_scattering_by_density_of_states_microvolt_per_K": {"300 K": [469, 273, 97, 8], "600 K": [586, 388, 198, 57], "900 K": [665, 467, 272, 106]}, "seebeck_coefficient_by_axis_microvolt_per_K": {"a": {"300 K": [542, 347, 175, 86], "600 K": [691, 494, 305, 157], "900 K": [770, 572, 376, 198]}, "b": {"300 K": [569, 374, 198, 84], "600 K": [703, 505, 313, 150], "900 K": [769, 571, 375, 191]}, "c": {"300 K": [576, 381, 209, 93], "600 K": [715, 517, 324, 156], "900 K": [778, 579, 383, 197]}}, "conductivity_over_relaxation_time_1e18_per_ohm_m_s": {"300 K": [0.051, 0.51, 4.8, 36], "600 K": [0.039, 0.39, 3.8, 31], "900 K": [0.031, 0.31, 3.0, 27]}, "conductivity_over_relaxation_time_by_axis_1e18_per_ohm_m_s": {"a": {"300 K": [0.07, 0.7, 6.2, 39], "600 K": [0.047, 0.47, 4.5, 35], "900 K": [0.036, 0.36, 3.5, 31]}, "b": {"300 K": [0.039, 0.4, 3.9, 30], "600 K": [0.031, 0.31, 3.1, 25], "900 K": [0.024, 0.24, 2.4, 21]}, "c": {"300 K": [0.045, 0.45, 4.4, 39], "600 K": [0.039, 0.38, 3.8, 33], "900 K": [0.032, 0.32, 3.1, 28]}}, "fermi_level_below_the_valence_band_top_eV": {"300 K": [-0.1, -0.04, 0.04, 0.15], "600 K": [-0.27, -0.15, -0.03, 0.12], "900 K": [-0.49, -0.31, -0.13, 0.07]}, "conductivity_mass_in_electron_masses": {"300 K": [0.55, 0.55, 0.58, 0.78], "600 K": [0.72, 0.73, 0.75, 0.9], "900 K": [0.92, 0.92, 0.94, 1.1]}, "seebeck_mass_in_electron_masses": {"300 K": [1.7, 1.7, 1.9, 3.1], "600 K": [2.5, 2.5, 2.6, 3.2], "900 K": [2.9, 2.9, 2.9, 3.1]}, "highest_power_factor_over_relaxation_time_1e10_W_per_m_K2_s": {"300 K": 28, "600 K": 75, "900 K": 100}, "doping_at_that_power_factor_per_cm3": {"300 K": 1e+21, "600 K": 1e+21, "900 K": 1e+21}, "seebeck_coefficient_at_that_power_factor_microvolt_per_K": {"300 K": 88, "600 K": 154, "900 K": 196}, "with_a_coefficient_of_at_least_100_microvolt_per_K": {"highest_power_factor_over_relaxation_time_1e10_W_per_m_K2_s": {"300 K": 27}, "doping_at_that_power_factor_per_cm3": {"300 K": 7e+20}, "seebeck_coefficient_at_that_power_factor_microvolt_per_K": {"300 K": 101}}, "gap_of_these_bands_eV": 2.17}, "ground_state": {"method": "r²SCAN", "program": "dft", "energy_above_hull_meV_per_atom": 0, "magnetic_order": "none"}, "notes_on_the_results": {"notes": ["The bands are r²SCAN's, corrected by a fit to HSE06's own levels at 49 k-points. Near the edges the fit misses a point that is left out of it by about 4 meV, on average.", "The bands have a gap of 2.17 eV, against a gap of 1.66 eV in r²SCAN with spin–orbit coupling.", "Within 0.3 eV of their top, the valence bands have maxima at the zone-boundary point k = (0.5, 0.5, 0.5) (one valley, shared by 2 bands), at Γ (one valley, 0.05 eV lower), at a point near k = (0, 0, 0.22) (2 valleys, 0.05 eV lower), at a point near k = (0, 0.46, 0.01) (2 valleys, in one spin–orbit branch, 0.10 eV lower) and further off at other points. Here k is in the reciprocal axes of the conventional cell. Valleys with a barrier of under 15 meV between them count as one. Where the coupling parts the spins, a valley that is named for a point may lie beside it. Where two bands cross, the interpolation can make the crossing look like a valley.", "The sums count the calculated bands' states within 1.2 eV of the band edges, with BoltzTraP2's limit on the Fermi function's argument (fd._FD_XMAX) set to 60. For the second set, our script finds the mean squared velocity at each energy in bins of 0.005 meV, on up to eight randomly shifted k-meshes.", "BoltzTraP2 interpolated the bands from 1,273 k-points that symmetry leaves distinct, and misses further points near the edges by about 1 meV. The crystal's lattice planes lie up to 9.2 Å apart, so each k-point near a band edge was put on a line of 12 across the zone, at right angles to those planes. As a check, the sums were repeated with lines of half as many, and with a Fourier series that is smoother from one line to the next, each time with other random shifts. That changes the given tables of Seebeck coefficients and conductivities by 2% or less, with a coefficient's size taken as at least 86 μV/K and at most 500.", "The highest power factor is sought among the dopings of 10¹⁷ to 10²¹ per cm³ that give the coefficient the carriers' own sign, and leave the Fermi level within 0.5 eV of the gap. At 300, 600 and 900 K it is still rising at one of those limits. At 300 K its coefficient is under 100 μV/K in size, so the carriers' own conduction of heat would leave a poor thermoelectric."]}, "run_times": {"this_property": ["r²SCAN+SOC single point with band energies, 10 runs (12 atoms, 48 k-points): from 10 s (bands at 8 k-points) to 45 s (bands at 126 k-points) on 16 vCPUs, summing to 3.8 min.", "Gaussian-process model of a hybrid's correction to the bands, 3 runs: 3 to 5 s each on 4 vCPUs (AMD EPYC), summing to 12 s.", "HSE06+SOC single point with band energies, 2 runs (12 atoms, 18 k-points, light settings): 1.9 min (bands at 18 k-points) and 2.7 min (bands at 23 k-points) on 16 vCPUs (AMD EPYC).", "r²SCAN+SOC single point with band energies, 5 runs (12 atoms, 48 k-points, bands at 151 k-points): 86 s to 3.2 min each on 16 vCPUs (Intel Xeon), summing to 12 min.", "BoltzTraP2, band interpolation and Boltzmann transport, 3 runs (12 atoms, 22 bands): from 40 s to 67 s (both of those: 1,273 irreducible k-points) on 4 vCPUs (AMD EPYC), summing to 2.8 min.", "BoltzTraP2, band interpolation and search for valleys (12 atoms, 22 bands, 524 irreducible k-points): 19 s on 4 vCPUs (AMD EPYC).", "Together these used 5.6 vCPU-hours."]}}